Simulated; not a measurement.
{"material": "amorphous TbYO₃ on GaN", "family": "amorphous insulators on GaN and silicon carbide", "design": {"channel": "GaN", "host": "Tb", "guest": "Y", "share": 0.5, "nitrogen": 0}, "what": "one cell of amorphous TbYO₃", "formula": "Tb19Y19O57", "method": "Quenched from the melt with the learned potential PET-MAD, which also gave the vibrations, and relaxed with its cell in r²SCAN (our DFT code). The gap with vibrations is from one snapshot, so its difference from the gap at rest is noisy. A gap is at Γ. It passes over one filled level for every 20 anions, and up to as many empty ones that are spread over fewer than ten atoms. The optical permittivity is from r²SCAN in VASP.", "check_against_measurements": {"summary": "Barriers for holes were compared with 18 photoemission values from three groups, mostly of simple oxides on GaN. A change of insulator within one group's values was 0.63 eV off, against 1.03 eV for predicting no change, but among the metal oxides alone it was hardly better than predicting no change. Barriers for electrons failed the same check (1.6 eV off, no better than no change), and oxynitrides, the interface's own dipole and the other properties are unchecked.", "properties": {"barrier for holes": {"bar": "missed, with an error in a change of 0.63 eV, where 0.5 was allowed and predicting no change gives 1.03", "least_change_taken_as_resolved": "0.65 eV"}}, "failed": {"barrier for electrons": "an error in a change of 1.63 eV, against a bar of 0.50 and 1.60 for predicting no change"}}, "known_limit": "Against 12 measured cases on GaN and SiC, ten of this method's conduction edges were within about 0.8 eV, as often high as low. MgO's was about 3 eV too low, and that of an oxide of Al and Ti 1.5 eV too high. So a change in the barrier for electrons between insulators was no better than predicting none. Where our DFT code holds a lanthanide's 4f shell in the core, it uses pslibrary's PAW files with an added f projector. That projector was set by agreement with VASP, so a repeat in VASP isn't wholly independent.", "caveats": ["The learned potential treated Tb as Y. DFT has Tb with its 4f shell in the core, so the edges leave out any 4f levels.", "By our own rule, a cell is partly crystallised if its cations' strongest Bragg peak is over half a perfect crystal's. Glassy ones have 0.15 to 0.4 of it, and some lie between.", "The hybrid's gaps of these glasses can miss those of real films by about 2 eV either way. Silica's is 9.9 eV against a measured 8.9 (Afanas'ev and Stesmans, 2000), and MgO's barriers on GaN are 2.3 eV for holes and 0.1 for electrons, against a measured 1.2 and 2.8 (Supardan and colleagues, 2019)."], "quench_ps": 13.8, "partly_crystallised": true, "density_g_cm3": 6.244, "optical_permittivity_zz": 3.727, "gap_ev": {"r2scan": 3.465, "hse06": 4.451, "dielectric_dependent_pbe0": 5.341, "dielectric_dependent_pbe0_with_vibrations": 5.268}, "cations": {"Tb": {"anions_around": 5.947, "median_bond_angstrom": 2.299}, "Y": {"anions_around": 5.842, "median_bond_angstrom": 2.269}}, "largest_force_left_ev_angstrom": 0.051, "structure_from_learned_potential": {"lattice_angstrom": [[11.441, 0.0, 0.0], [0.0, 11.441, 0.0], [0.0, 0.0, 11.441]], "sites_fractional": [["O", 0.8963, 0.8977, 0.1836], ["Tb", 0.7686, 0.1695, 0.5645], ["O", 0.9651, 0.5622, 0.3789], ["O", 0.4923, 0.8129, 0.835], ["Tb", 0.0365, 0.2781, 0.0434], ["O", 0.3062, 0.7657, 0.2843], ["O", 0.2573, 0.8781, 0.7854], ["O", 0.4608, 0.2827, 0.2116], ["O", 0.9533, 0.5086, 0.63], ["O", 0.6779, 0.3435, 0.5262], ["O", 0.9504, 0.4084, 0.1579], ["O", 0.9487, 0.1602, 0.188], ["O", 0.8032, 0.9881, 0.6709], ["Y", 0.2452, 0.7016, 0.1236], ["Tb", 0.5792, 0.1127, 0.0329], ["Tb", 0.4824, 0.8607, 0.2295], ["O", 0.3062, 0.1813, 0.7652], ["Y", 0.0346, 0.1528, 0.3823], ["O", 0.9919, 0.7543, 0.6598], ["O", 0.5444, 0.6789, 0.3273], ["Y", 0.8959, 0.0595, 0.8261], ["Tb", 0.0825, 0.6384, 0.5273], ["Tb", 1.0, 0.3342, 0.6814], ["Y", 0.4904, 0.207, 0.7662], ["O", 0.9587, 0.377, 0.9004], ["Y", 0.0779, 0.8274, 0.8405], ["O", 0.5993, 0.363, 0.7668], ["O", 0.4234, 0.7654, 0.0662], ["O", 0.1952, 0.5011, 0.4397], ["O", 0.104, 0.0196, 0.4996], ["Y", 0.369, 0.9009, 0.9449], ["Tb", 0.4879, 0.0192, 0.4921], ["O", 0.6383, 0.9493, 0.1352], ["Y", 0.7628, 0.9864, 0.3003], ["O", 0.5383, 0.5331, 0.0468], ["O", 0.8475, 0.2313, 0.7373], ["Y", 0.3185, 0.1463, 0.2551], ["Y", 0.8291, 0.4617, 0.474], ["O", 0.3295, 0.9509, 0.5657], ["O", 0.4548, 0.2651, 0.9558], ["O", 0.4761, 0.6067, 0.7274], ["O", 0.9452, 0.9167, 0.9479], ["Y", 0.2016, 0.0555, 0.6636], ["Y", 0.8549, 0.6456, 0.7458], ["O", 0.6882, 0.172, 0.3227], ["O", 0.59, 0.1079, 0.6329], ["Y", 0.5584, 0.3084, 0.3763], ["Tb", 0.3843, 0.782, 0.6718], ["Y", 0.57, 0.4802, 0.6235], ["O", 0.5512, 0.8517, 0.6008], ["O", 0.2932, 0.5272, 0.2073], ["Y", 0.9358, 0.7304, 0.279], ["O", 0.7072, 0.4359, 0.2959], ["Tb", 0.0511, 0.9861, 0.1041], ["Y", 0.6426, 0.5805, 0.1931], ["O", 0.7199, 0.2582, 0.0384], ["Tb", 0.78, 0.8611, 0.0203], ["O", 0.8182, 0.8138, 0.4126], ["Tb", 0.6527, 0.7571, 0.4743], ["Tb", 0.6316, 0.9368, 0.7639], ["O", 0.1802, 0.854, 0.0205], ["O", 0.1539, 0.0329, 0.2632], ["Tb", 0.7985, 0.2832, 0.2057], ["O", 0.1472, 0.2493, 0.6028], ["Tb", 0.2862, 0.1694, 0.9521], ["Y", 0.1075, 0.469, 0.2681], ["Tb", 0.7559, 0.3496, 0.8736], ["Tb", 0.5727, 0.6481, 0.8863], ["Tb", 0.2236, 0.8964, 0.4051], ["O", 0.7262, 0.7723, 0.8468], ["O", 0.7945, 0.6722, 0.1262], ["O", 0.378, 0.0534, 0.082], ["O", 0.0382, 0.9856, 0.7271], ["Tb", 0.4015, 0.4008, 0.0849], ["O", 0.06, 0.7907, 0.4123], ["O", 0.7272, 0.0247, 0.9181], ["Y", 0.3553, 0.6048, 0.3864], ["O", 0.2732, 0.7088, 0.5286], ["O", 0.7195, 0.5982, 0.5789], ["O", 0.178, 0.2811, 0.329], ["O", 0.2231, 0.3128, 0.0608], ["Tb", 0.9241, 0.5575, 0.0199], ["O", 0.0623, 0.6316, 0.1544], ["O", 0.8724, 0.0586, 0.4408], ["O", 0.4438, 0.4485, 0.4759], ["O", 0.9906, 0.6606, 0.8834], ["Y", 0.9474, 0.9137, 0.5527], ["O", 0.3849, 0.9871, 0.3288], ["O", 0.4966, 0.0459, 0.8703], ["Y", 0.2722, 0.331, 0.4883], ["O", 0.4063, 0.1986, 0.4408], ["O", 0.0902, 0.1175, 0.9591], ["O", 0.6039, 0.9173, 0.3762], ["O", 0.9205, 0.2935, 0.4972], ["O", 0.7634, 0.5373, 0.8873]]}, "structure_after_r2scan": {"lattice_angstrom": [[11.367, 0.123, 0.053], [0.123, 11.614, -0.047], [0.053, -0.047, 11.325]], "sites_fractional": [["O", 0.899, 0.8963, 0.1839], ["Tb", 0.7663, 0.1722, 0.5593], ["O", 0.9629, 0.5647, 0.3798], ["O", 0.4899, 0.8209, 0.8332], ["Tb", 0.0389, 0.2761, 0.0421], ["O", 0.3094, 0.7611, 0.2784], ["O", 0.255, 0.8865, 0.7875], ["O", 0.4687, 0.2732, 0.2076], ["O", 0.9509, 0.5079, 0.6316], ["O", 0.675, 0.3481, 0.5291], ["O", 0.95, 0.4061, 0.1612], ["O", 0.9539, 0.159, 0.1866], ["O", 0.8014, 0.9908, 0.6701], ["Y", 0.2494, 0.6938, 0.1188], ["Tb", 0.5778, 0.1142, 0.0335], ["Tb", 0.4867, 0.8546, 0.2279], ["O", 0.3044, 0.1963, 0.7522], ["Y", 0.04, 0.1544, 0.3921], ["O", 0.9881, 0.7554, 0.6628], ["O", 0.5463, 0.6769, 0.3274], ["Y", 0.8896, 0.0619, 0.8246], ["Tb", 0.0805, 0.6387, 0.5282], ["Tb", 0.9961, 0.3343, 0.6825], ["Y", 0.491, 0.2126, 0.7599], ["O", 0.9602, 0.3761, 0.897], ["Y", 0.0751, 0.83, 0.8405], ["O", 0.5962, 0.3667, 0.7673], ["O", 0.4314, 0.7566, 0.0558], ["O", 0.1952, 0.4989, 0.4417], ["O", 0.1044, 0.0144, 0.5023], ["Y", 0.3654, 0.9028, 0.9479], ["Tb", 0.489, 0.019, 0.4895], ["O", 0.6387, 0.9495, 0.1348], ["Y", 0.7653, 0.984, 0.303], ["O", 0.5417, 0.5268, 0.0498], ["O", 0.8435, 0.2335, 0.7371], ["Y", 0.3203, 0.1441, 0.2542], ["Y", 0.8263, 0.463, 0.4739], ["O", 0.3297, 0.9514, 0.5647], ["O", 0.4594, 0.2651, 0.952], ["O", 0.4706, 0.6113, 0.7358], ["O", 0.9444, 0.9236, 0.9476], ["Y", 0.1993, 0.0562, 0.6639], ["Y", 0.8517, 0.6475, 0.7483], ["O", 0.6904, 0.17, 0.3358], ["O", 0.5896, 0.1084, 0.631], ["Y", 0.5567, 0.3086, 0.379], ["Tb", 0.3825, 0.7863, 0.6713], ["Y", 0.5665, 0.485, 0.6274], ["O", 0.5504, 0.8531, 0.5989], ["O", 0.296, 0.5235, 0.2087], ["Y", 0.9388, 0.7299, 0.2773], ["O", 0.7054, 0.4334, 0.2986], ["Tb", 0.0537, 0.9887, 0.1073], ["Y", 0.6466, 0.5763, 0.1933], ["O", 0.7236, 0.2563, 0.0414], ["Tb", 0.7813, 0.8607, 0.0201], ["O", 0.8209, 0.8165, 0.4142], ["Tb", 0.6552, 0.7551, 0.4739], ["Tb", 0.6275, 0.9408, 0.7631], ["O", 0.1813, 0.848, 0.0237], ["O", 0.1569, 0.0346, 0.2675], ["Tb", 0.8014, 0.279, 0.2113], ["O", 0.1357, 0.2386, 0.5874], ["Tb", 0.2911, 0.1693, 0.944], ["Y", 0.1081, 0.4666, 0.2688], ["Tb", 0.7514, 0.3541, 0.8776], ["Tb", 0.5652, 0.6579, 0.8959], ["Tb", 0.2253, 0.8941, 0.4033], ["O", 0.7235, 0.7743, 0.8474], ["O", 0.7953, 0.6729, 0.1287], ["O", 0.3769, 0.0544, 0.0807], ["O", 0.0357, 0.9861, 0.7274], ["Tb", 0.4059, 0.3963, 0.0852], ["O", 0.0614, 0.7884, 0.4112], ["O", 0.7214, 0.0257, 0.9181], ["Y", 0.3548, 0.6013, 0.3857], ["O", 0.2731, 0.7089, 0.5269], ["O", 0.7171, 0.598, 0.582], ["O", 0.181, 0.2818, 0.328], ["O", 0.2258, 0.3125, 0.0574], ["Tb", 0.9258, 0.5554, 0.0198], ["O", 0.0666, 0.6259, 0.1534], ["O", 0.8775, 0.0583, 0.4396], ["O", 0.4416, 0.4473, 0.479], ["O", 0.9897, 0.6651, 0.8863], ["Y", 0.9474, 0.9138, 0.5531], ["O", 0.3868, 0.9839, 0.325], ["O", 0.4849, 0.0519, 0.8669], ["Y", 0.2703, 0.3292, 0.491], ["O", 0.4057, 0.1985, 0.4394], ["O", 0.0991, 0.1147, 0.9593], ["O", 0.606, 0.9128, 0.3738], ["O", 0.9162, 0.2957, 0.4921], ["O", 0.764, 0.5401, 0.8913]]}, "run_times": ["r²SCAN and HSE06 on the channel's crystal in our DFT code (4 atoms): 11 s on 16 vCPUs (Intel Xeon).", "melt, quench and vibrations of the glass with PET-MAD, 6 runs (95 atoms): 1,433 to 2,100 s each on 4 vCPUs (AMD EPYC).", "r²SCAN relaxation of the glass in our DFT code, 6 runs (95 atoms): 122 to 414 s each on 16 vCPUs (AMD EPYC, Intel Xeon).", "levels of the glass in our DFT code, once with HSE06 and twice with dielectric-dependent PBE0, 6 runs (95 atoms): 198 to 350 s each on 16 vCPUs (AMD EPYC, Intel Xeon).", "melt and quench of the insulator on the channel with PET-MAD, 10 runs (277 atoms): 621 to 1,674 s each on 16 vCPUs (AMD EPYC, Intel Xeon).", "r²SCAN relaxation of the stack in our DFT code, 10 runs (367 atoms): 305 to 1,172 s each on 16 vCPUs (AMD EPYC, Intel Xeon)."]}